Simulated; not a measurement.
{"formula": "Ti3CN2", "space_group": "Immm", "property": "plasma frequency and Fermi velocity", "method": {"name": "r²SCAN", "program": "The DFT code and BoltzTraP2 26.3.1", "known_error": "In our tests on 28 metals, its plasma frequencies missed the measured ones by 13% in the median and were mostly too high, most of all in the magnets Fe and FeSn, at 1.7 and 2.6 times the measured."}, "notes": ["BoltzTraP2 interpolated the bands from 578 irreducible k-points. The sums over the Fermi surface are at 300 K, without spin–orbit coupling. The plasma frequency is Drude's, unscreened. All electrons are taken to have one mean free path λ, which isn't calculated. Correlations that make electrons heavier are left out."], "values": {"plasma_frequency_eV": 6.26, "rms_fermi_velocity_1e5_m_per_s": 6.34, "resistivity_times_mean_free_path_1e-16_ohm_m2": 8.33, "lowest_plasma_frequency_eV": 5.44, "highest_plasma_frequency_eV": 6.94, "resistivity_times_mean_free_path_along_best_axis_1e-16_ohm_m2": 7.21, "resistivity_times_mean_free_path_along_worst_axis_1e-16_ohm_m2": 10.2}, "structure": {"cell": {"a": 3.014, "b": 4.256, "c": 9.058}, "sites": [["Ti", "2a", 0, 0, 0], ["Ti", "4i", 0, 0, 0.336], ["C", "2d", 0.5, 0, 0.5], ["N", "4j", 0.5, 0, 0.1659]], "relaxed_in": "r²SCAN", "starting_structure": "a calculated one from the Alexandria database"}, "ground_state": {"method": "r²SCAN", "program": "dft", "energy_above_hull_meV_per_atom": 0, "magnetic_order": "none"}, "notes_on_the_results": {"notes": ["The plasma frequency is 6.94 eV along b, 6.30 along a and 5.44 along c, with a root mean square of 6.26.", "The resistivity times λ is 7.21 × 10⁻¹⁶ Ω m² along b, 8.13 along a and 10.2 along c, with a harmonic mean of 8.33."]}, "run_times": {"this_property": ["r²SCAN single point with band energies, 2 runs (6 atoms, 960 k-points): 12 s (bands at 320 k-points) and 15 s (bands at 192 k-points) on 4 vCPUs.", "r²SCAN single point with band energies (6 atoms, 960 k-points, bands at 578 k-points): 5 s on 16 vCPUs (AMD EPYC).", "BoltzTraP2, band interpolation and Boltzmann transport, 2 runs (6 atoms, 4 bands): 11 s (192 irreducible k-points) and 11 s (578 irreducible k-points) on 4 vCPUs (Intel Xeon).", "Together these used 4.6 vCPU-minutes."]}}